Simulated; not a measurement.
{"formula": "LuAuSn", "space_group": "F-43m", "property": "relaxed structure and formation energy", "method": {"name": "r²SCAN", "program": "our DFT code", "known_error": "On alloys and other crystals with few anions or none in our tests, it missed measured formation enthalpies by 0.05 eV per atom and volumes by 1.5% on average. Its competing phases and elements may have used one too. Put on one zero, their energies agreed within 0.13 meV per atom in nine of ten, but about one magnetic run in fifty ended in another state."}, "notes": ["A learned potential took the relaxation's first steps, and DFT finished it. No distortion of lower symmetry was looked for, except any that an order of spins or orbitals brings, so the crystal may be unstable against one.", "The values with spin–orbit coupling rest on a further run, with no atom moved. All the others leave it out. In our tests on six compounds, our DFT code and VASP differed by 0.01 eV per atom on average in the coupling's effect on the formation energy.", "The hull is built from a list of measured and predicted phases of these elements, in the same method. Most of those were relaxed by a learned potential and then loosely by DFT, which in a few left the potential's cell as it was.", "In our tests the cohesive energies of 22 transition metals missed by 0.4 eV per atom on average, and a compound carries its elements' errors in proportion.", "The formation energy is relative to hcp Lu (ferromagnetic in r²SCAN, unlike the real metal; the moments lower it by about 25 meV per atom), fcc Au and grey Sn.", "r²SCAN puts grey tin, the reference for Sn, about 0.1 eV per atom too far below white tin, the metal (against the real difference in Mehl et al., arXiv:2010.07168). So a metal's formation energy can be about 0.1 eV too high for each Sn atom, as our fit to measured intermetallics also finds, with a wide scatter. That changes its energy above the hull only where elemental Sn is a competing phase.", "In an intermetallic compound, boride, carbide or silicide of a transition metal, the gap in r²SCAN can be too wide as well as too narrow."], "caution": "Some of these results are doubtful; see the notes after them.", "values": {"formation_energy_eV_per_atom": -0.884, "energy_above_hull_meV_per_atom": 0, "cohesive_energy_eV_per_atom": 4.55, "band_gap_eV": 0.07, "gap_is_direct": false, "least_direct_gap_eV": 1.03, "density_g_per_cm3": 11.32, "volume_Å3_per_atom": 23.99, "magnetic_order": "none", "formation_energy_with_spin_orbit_eV_per_atom": -0.914, "band_gap_with_spin_orbit_eV": 0.0, "dimensions_of_bonding": 3, "is_polar": false, "nearest_neighbours_Å": {"Au–Sn": 2.86, "Lu–Au": 2.86}, "neighbours": {"Lu": "4 Au at 2.86 Å and 6 Sn at 3.30 Å", "Au": "4 Lu at 2.86 Å and 4 Sn at 2.86 Å", "Sn": "4 Au at 2.86 Å and 6 Lu at 3.30 Å"}, "lowest_mixture_of_other_formulas": [{"formula": "Lu2Au2Sn", "space_group": "P4_2/mnm", "share_of_atoms": 0.833, "formation_energy_eV_per_atom": -0.865, "structure_is_by_analogy": true}, {"formula": "Sn", "share_of_atoms": 0.167}], "energy_above_that_mixture_meV_per_atom": -163}, "measured": ["Measured at an unlisted temperature: a = 6.565 Å (Sebastian et al., Solid State Sciences, 2006; COD 1510228). The relaxed volume is 1.8% larger.", "Measured: volume 23.58 Å³/atom (diffraction)."], "structure": {"cell": {"a": 6.603}, "sites": [["Lu", "4a", 0, 0, 0], ["Au", "4c", 0.25, 0.25, 0.25], ["Sn", "4b", 0.5, 0.5, 0.5]], "relaxed_in": "r²SCAN", "before_relaxation": {"source": "a measured one from the Crystallography Open Database", "space_group": "F-43m", "cell": {"a": 6.565}, "sites": [["Lu", "4a", 0, 0, 0], ["Au", "4c", 0.25, 0.25, 0.25], ["Sn", "4b", 0.5, 0.5, 0.5]]}}, "notes_on_the_results": {"notes": ["With a gap as narrow as this crystal's, r²SCAN can put the wrong valley lowest, as it does in Ge.", "Learned potentials relaxed some other structures of this formula and put them higher, and DFT didn't calculate them. The nearest are in space groups P6_3mc and P-6m2, and are estimated to lie about 90 and 165 meV per atom higher.", "The relaxed crystal is itself among the listed phases, one from the Materials Project, and the Materials Project or the COD lists a sample in its space group.", "No lower state came from starting with parallel spins.", "The band gap is indirect, from Γ to X. The least direct gap lies at Γ.", "With spin–orbit coupling it has no gap, as the valence and conduction bands overlap by at least 0.08 eV."]}, "run_times": {"relaxation_and_ground_state": ["Our DFT code, r²SCAN single point, 5 runs (3 atoms): from 3 s (7×7×7 k-mesh) to 7 s (5×5×5 k-mesh, spin-polarised) on 4 vCPUs, summing to 23 s.", "Our DFT code, r²SCAN relaxation, 3 runs (3 atoms): from 4 s (8×8×8 k-mesh, 2 steps) to 17 s (14×14×14 k-mesh, 4 steps) on 4 vCPUs (AMD EPYC), summing to 28 s.", "Our DFT code, r²SCAN single point with band energies, 4 runs (3 atoms, 9×9×9 k-mesh): from 4 s (bands at 12 k-points) to 9 s (bands at 108 k-points) on 4 vCPUs (AMD EPYC), summing to 24 s.", "Our DFT code, r²SCAN+SOC single point with band energies (3 atoms, 7×7×7 k-mesh, bands at 9 k-points): 6 s on 4 vCPUs (AMD EPYC).", "Together these used 5.4 vCPU-minutes."]}}